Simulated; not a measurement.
{"formula": "Hf2Zr8MnSb5", "space_group": "I422", "property": "Bader charges", "method": {"name": "r²SCAN, with Bader's analysis of the density", "program": "our DFT code", "known_error": "In our tests on over 100 crystals, our DFT code's and VASP's mean charges of an element differed by 0.01 e in the median, and by about 0.3 e at most, in perchlorates, where our DFT code's match a calculation with all the electrons."}, "notes": ["A Bader charge is not an oxidation state: in a salt it's usually smaller, and in an alloy it also counts how the atoms share the space.", "Our own script averages the atoms' charges, and gives any maximum of the density on a bond between two like atoms of a non-metal or metalloid to those atoms.", "Electrons between the atoms, as in an electride, count as an atom's unless the density has a maximum there.", "The values leave out spin–orbit coupling.", "The remaining notes are on the crystal's structure and ground state.", "r²SCAN can give a metal moments that are too large, or that the real one lacks, and can choose the wrong order."], "values": {"mean_charges_e": {"Hf": 0.76, "Zr": 1.01, "Mn": -1.0, "Sb": -1.71}, "mean_basin_volumes_Å3": {"Hf": 18.0, "Zr": 17.8, "Mn": 20.1, "Sb": 29.8}}, "structure": {"cell": {"a": 11.154, "c": 5.579}, "sites": [["Hf", "4c", 0, 0.5, 0], ["Zr", "16k", 0.0777, 0.2186, 0.2429], ["Mn", "2a", 0, 0, 0], ["Sb", "2b", 0, 0, 0.5], ["Sb", "8j", 0.162, 0.662, 0.25]], "relaxed_in": "r²SCAN", "starting_structure": "a calculated one, made by putting other elements into a structure from the Materials Project or the Crystallography Open Database and relaxing it with the learned potential PET-OMat"}, "ground_state": {"method": "r²SCAN", "program": "our DFT code", "energy_above_hull_meV_per_atom": 5, "magnetic_order": "antiferromagnetic"}, "run_times": {"this_property": ["Our DFT code, r²SCAN single point with Bader charges (32 atoms, 160 k-points, spin-polarised): 5.8 min on 16 vCPUs (AMD EPYC)."]}}